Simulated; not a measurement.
{"formula": "Ca2AlNbO6", "space_group": "P2_1/c", "property": "relaxed structure and ground state", "method": {"name": "r²SCAN+D3", "program": "dft", "in_general": "The crystal is relaxed with density functional theory in a plane-wave PAW code, using r²SCAN+D3, with spin. That is r²SCAN, a meta-GGA functional, with the D3(BJ) correction for dispersion forces. DFT starts from a learned potential's guess (PET-MAD or PET-OMat) where that lies near the starting structure, and from the starting structure too where the guess goes far. A few collinear magnetic orders are tried wherever a moment survives, and the relaxation keeps the starting symmetry unless such an order lowers it. All this is at 0 K, for perfectly ordered crystals, without zero-point energy, spin–orbit coupling or a Hubbard U. D3 adds an attraction between pairs of atoms, whose strength goes by their elements and their numbers of neighbours. It is used with Becke–Johnson damping and without its three-body term. D4 has one, but its pair terms differ too, since they depend on charges and have other fitted numbers. In the binding between layers, chains or molecules, that difference outweighed the triples in about half of 38 crystals that we compared. For some elements the pairs' strength can change abruptly with the number of neighbours, which put steps of up to 75 meV per atom in the energies of their measured crystals as we scaled the cells. Such steps turned up with Cr, Mn, Fe, Co, Ni, Ge, Mo, Tc, Ru, Pd, In, Sn, W, Re, Tl and Pb, though seldom with some of them."}, "values": {"volume_Å3_per_atom": 10.95, "density_g_per_cm3": 4.49, "formation_energy_eV_per_atom": -3.337, "band_gap_eV": 4.06, "least_direct_gap_eV": 4.1, "magnetic_order": "none"}, "structure": {"cell": {"a": 5.342, "b": 5.408, "c": 9.266, "beta": 125.07}, "sites": [["Ca", "4e", 0.2414, 0.0371, 0.749], ["Al", "2a", 0, 0, 0], ["Nb", "2d", 0.5, 0, 0.5], ["O", "4e", 0.1688, 0.2168, 0.4623], ["O", "4e", 0.245, 0.7078, 0.4617], ["O", "4e", 0.3175, 0.0165, 0.2447]], "relaxed_in": "r²SCAN+D3", "starting_structure": "a calculated one from the Open Quantum Materials Database", "before_relaxation": {"space_group": "P2_1/c", "cell": {"a": 5.363, "b": 5.446, "c": 9.312, "beta": 125.04}, "sites": [["Ca", "4e", 0.2407, 0.04, 0.7487], ["Al", "2a", 0, 0, 0], ["Nb", "2d", 0.5, 0, 0.5], ["O", "4e", 0.1633, 0.2154, 0.4607], ["O", "4e", 0.2447, 0.7045, 0.4599], ["O", "4e", 0.3197, 0.019, 0.2435]]}}, "notes_on_the_results": {"notes": ["Relaxed Ca₂AlNbO₆: space group P2_1/c, 20 atoms in the primitive cell, 10.95 Å³ per atom, 4.49 g/cm³", "Neighbours: Ca has 10 O (8 at 2.34 to 2.67 and 2 at 3.02 to 3.03 Å) [2 more O at 3.21 to 3.22 Å]. Al has 6 O (2 at 1.90 and 4 at 1.91 Å) [AlO₆ octahedron]. Nb has 6 O at 1.98 Å [NbO₆ octahedron]. O1 has 1 Al at 1.91 Å, 1 Nb at 1.98 Å (Al–O–Nb 156°) and 3 Ca (1 at 2.36, 1 at 2.59 and 1 at 2.64 Å). O2 has 1 Al at 1.91 Å, 1 Nb at 1.98 Å (Al–O–Nb 156°) and 3 Ca (1 at 2.37, 1 at 2.58 and 1 at 2.67 Å). O3 has 1 Al at 1.90 Å, 1 Nb at 1.98 Å (Al–O–Nb 156°) and 4 Ca (2 at 2.34 to 2.45 and 2 at 3.02 to 3.03 Å). The shortest Ca–Al distance is 3.14 Å, Ca–Nb 3.14 Å, Ca–Ca 3.74 Å and Al–Nb 3.79 Å.", "Formation energy: −3.337 eV per atom, from fcc Ca (space group Fm-3m), fcc Al (space group Fm-3m), bcc Nb (space group Im-3m) and O₂ molecules.", "Magnetism: no moments survive from a start with parallel spins.", "Band gap (r²SCAN+D3): 4.06 eV, indirect, from a point near k = (0.4, 0.33, −0.4) to Γ. The least direct gap is 4.10 eV, at Γ. Here k is in the reciprocal axes of the conventional cell."]}, "run_times": {"this_calculation": ["r²SCAN+D3 single point (20 atoms, 36 k-points, spin-polarised): 40 s on 4 vCPUs (Intel Xeon).", "r²SCAN+D3 single point (20 atoms, 200 k-points): 5 s on 16 vCPUs (AMD EPYC).", "r²SCAN+D3 relaxation (20 atoms, 36 k-points, 5 steps): 21 s on 16 vCPUs (AMD EPYC).", "r²SCAN+D3 single point with band energies (20 atoms, 36 k-points, bands at 97 k-points): 6 s on 16 vCPUs (AMD EPYC).", "r²SCAN+D3 single point with band energies (20 atoms, 36 k-points, bands at 36 k-points): 13 s on 4 vCPUs (AMD EPYC).", "s-dftd3, D3 dispersion energies at several volumes (20 atoms): 2 s on 4 vCPUs (AMD EPYC).", "Together these used 12 vCPU-minutes."]}}